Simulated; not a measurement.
{"formula": "Hf6RuZn", "space_group": "I4/mmm", "property": "Mössbauer parameters", "of": {"nucleus": "99Ru"}, "method": {"name": "r²SCAN", "program": "dft", "known_error": "In our tests its isomer shifts missed 11 measured ones by 0.06 mm/s on average, of a range of 1.9."}, "notes": ["The parameters are for atoms at rest. Velocities are for the γ ray of 89.4 keV. The coupling is eQVzz, for the excited level's tabulated quadrupole moment Q of +231 mb (Stone, IAEA, INDC(NDS)-0833, 2021).", "The isomer shift is against Ru metal, from the density at the nucleus by a straight line that is fitted to the measured shifts of 11 sites. Four of those are complex ions, which we calculated in salts of our own choice. We haven't compared this nucleus's calculated couplings with measured ones.", "Spin–orbit coupling is left out, which can move the gradients at and beside Hf. In our tests it moved some heavy elements' by next to nothing, and Bi's in Bi₂Se₃ by over half."], "structure": {"cell": {"a": 4.558, "c": 15.192}, "sites": [["Hf", "4e", 0, 0, 0.2507], ["Hf", "8g", 0, 0.5, 0.1105], ["Ru", "2a", 0, 0, 0], ["Zn", "2b", 0, 0, 0.5]], "relaxed_in": "r²SCAN", "starting_structure": "a calculated one from the Alexandria database"}, "values": {"sites": {"Ru": {"isomer_shift_mm_per_s": 0.15, "quadrupole_coupling_mm_per_s": -0.14, "Vzz_1e21_V_per_m2": -1.86, "asymmetry": 0, "Vzz_axis": "along c"}}}, "ground_state": {"method": "r²SCAN", "program": "dft", "energy_above_hull_meV_per_atom": 72, "magnetic_order": "none"}, "notes_on_the_results": {"notes": ["By Löwdin's projections, Ru's d orbitals hold 7.46 electrons, and dxy + dx²−y² − (dxz + dyz)/2 − dz² is +0.08, with z along the axis of Vzz. These counts move charge from anions to cations, so they compare only between sites with like neighbours, and to about 0.03 electron. A positive imbalance makes Vzz more positive, but uneven p orbitals, which aren't counted, often outweigh it."]}, "run_times": {"this_property": ["r²SCAN single point with electric field gradients (8 atoms, 2,700 k-points): 3.3 min on 16 vCPUs (Intel Xeon).", "r²SCAN single point with electric field gradients (8 atoms, 1,200 k-points): 61 s on 4 vCPUs (Intel Xeon).", "r²SCAN single point (8 atoms, 576 k-points): 21 s on 4 vCPUs (AMD EPYC).", "Together these used 58 vCPU-minutes."]}}